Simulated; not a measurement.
{"formula": "CdTeF6", "space_group": "R-3", "property": "relaxed structure and formation energy", "method": {"name": "r²SCAN", "program": "our DFT code", "known_error": "On oxides and halides in our tests, it missed measured formation enthalpies by 0.07 eV per atom and volumes by 1% on average. Its competing phases and elements may have used any of our builds. Put on one zero, their energies agreed within 0.13 meV per atom in nine of ten, but about one magnetic run in fifty ended in another state."}, "notes": ["The values with spin–orbit coupling rest on a further run, with no atom moved. All the others leave it out. In our tests on six compounds, our DFT code and VASP differed by 0.01 eV per atom on average in the coupling's effect on the formation energy.", "The hull is built from a list of measured and predicted phases of these elements, in the same method. Most of those were relaxed by a learned potential and then loosely by DFT, which in a few left the potential's cell as it was.", "The formation energy is relative to hcp Cd, trigonal Te and F₂ molecules.", "Our list of phases has no other structure of this formula, so none was compared.", "The gap of a halide in r²SCAN is typically 25 to 35% too narrow, by our tests."], "values": {"formation_energy_eV_per_atom": -2.223, "energy_above_hull_meV_per_atom": 107, "cohesive_energy_eV_per_atom": 3.3, "band_gap_eV": 3.64, "gap_is_direct": false, "least_direct_gap_eV": 4.1, "density_g_per_cm3": 4.51, "volume_Å3_per_atom": 16.31, "magnetic_order": "none", "formation_energy_with_spin_orbit_eV_per_atom": -2.211, "band_gap_with_spin_orbit_eV": 3.56, "least_direct_gap_with_spin_orbit_eV": 4.03, "dimensions_of_bonding": 3, "is_polar": false, "nearest_neighbours_Å": {"Te–F": 2.08, "Cd–F": 2.23}, "neighbours": {"Cd": "6 F at 2.23 Å [CdF₆ octahedron]", "Te": "6 F at 2.08 Å [TeF₆ octahedron]", "F": "1 Te at 2.08 Å and 1 Cd at 2.23 Å (Te–F–Cd 140°)"}, "lowest_mixture_of_other_formulas": [{"formula": "TeF4", "space_group": "P2_12_12_1", "share_of_atoms": 0.625, "formation_energy_eV_per_atom": -2.231, "structure_is_from": "the Materials Project"}, {"formula": "CdF2", "space_group": "Fm-3m", "share_of_atoms": 0.375, "formation_energy_eV_per_atom": -2.495, "structure_is_from": "the Materials Project"}], "energy_above_that_mixture_meV_per_atom": 107}, "structure": {"cell": {"a": 5.421, "c": 15.376}, "sites": [["Cd", "3a", 0, 0, 0], ["Te", "3b", 0, 0, 0.5], ["F", "18f", 0.0121, 0.3694, 0.2462]], "relaxed_in": "r²SCAN", "before_relaxation": {"source": "a calculated one, made by putting other elements into a structure from the Materials Project or the Crystallography Open Database and relaxing it with the learned potential PET-OMat", "space_group": "R-3", "cell": {"a": 5.868, "c": 15.144}, "sites": [["Cd", "3a", 0, 0, 0], ["Te", "3b", 0, 0, 0.5], ["F", "18f", 0.0144, 0.4182, 0.2463]]}}, "notes_on_the_results": {"notes": ["DFT reaches this structure both by itself and after a learned potential has taken the relaxation's first steps. No distortion of lower symmetry was looked for, except any that an order of spins or orbitals brings, so the crystal may be unstable against one.", "Through its 6 F, Cd shares corners with 6 Te. Through its 6 F, Te shares corners with 6 Cd.", "No moments survive from a start with parallel spins.", "The band gap is indirect, from the zone-boundary point k = (0, 0.5, 1) to the zone-boundary point k = (0, 0, 1.5). The least direct gap lies at the zone-boundary point k = (0, 0, 1.5). Here k is in the reciprocal axes of the conventional cell."]}, "run_times": {"relaxation_and_ground_state": ["Our DFT code, r²SCAN single point, 4 runs (8 atoms): from 5 s (4×4×4 k-mesh) to 18 s (4×4×4 k-mesh, spin-polarised) on 4 vCPUs (Intel Xeon), summing to 48 s.", "Our DFT code, r²SCAN relaxation, 3 runs (8 atoms): from 6 s (4×4×4 k-mesh, 2 steps) to 25 s (50 k-points, 8 steps) on 4 vCPUs (Intel Xeon), summing to 52 s.", "Our DFT code, r²SCAN single point with band energies, 3 runs (8 atoms, 81 k-points): from 7 s (bands at 61 k-points) to 9 s (bands at 90 k-points) on 4 vCPUs (Intel Xeon), summing to 23 s.", "Our DFT code, r²SCAN+SOC single point with band energies (8 atoms, 4×4×4 k-mesh, bands at 9 k-points): 13 s on 4 vCPUs (Intel Xeon).", "Together these used 9.1 vCPU-minutes."]}}